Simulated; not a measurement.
{"formula": "Ni15Ti4O24", "space_group": "P-3m1", "property": "effective masses", "method": {"name": "r²SCAN+U without spin–orbit coupling or phonons, as the bare bands' conductivity masses, averaged over each edge's carriers at 300 K", "program": "The DFT code and BoltzTraP2 26.3.1"}, "notes": ["A carrier's mass is the harmonic mean over directions.", "The distance to the next band is the least at one k-point, among the states within 0.1 eV of the edge.", "A density-of-states mass is that of one band with both spins which would hold as many carriers.", "The moments are held in their order, which a real crystal may have lost at 300 K. Another order, even of nearly the same energy, can halve or double a heavy mass.", "Values are capped at 50 mₑ. A heavier mass is only rough, and the interpolation's noise can make it far too light.", "These masses can depend strongly on the U, and with the same U two codes differed by a quarter in one of our tests. Real carriers in such a crystal may hop as small polarons, which are left out.", "The remaining notes are on the crystal's structure and ground state.", "In our tests on oxides of divalent Mn or Ni, the gap in r²SCAN with a U was mostly too narrow, by up to 1.8 eV.", "r²SCAN+U can choose the wrong magnetic order, or give one to a crystal that really has none."], "caution": "Some of these results are doubtful; see the notes after them.", "values": {"electron_mass_mₑ": 4.1, "electron_masses_by_direction_mₑ": {"in the ab plane": 2.7, "along c": "over 50"}, "electron_density_of_states_mass_mₑ": 6.1, "effective_density_of_conduction_states_at_300_K_per_cm3": 3.8e+20, "conduction_bottom_at": "M", "distance_to_the_next_conduction_band_of_its_spin_eV": 0.05, "distance_to_the_conduction_bottom_of_the_other_spin_eV": 0.02, "hole_mass_mₑ": 3.2, "hole_masses_by_direction_mₑ": {"in the ab plane": 2.2, "along c": 45}, "hole_density_of_states_mass_mₑ": 2.8, "effective_density_of_valence_states_at_300_K_per_cm3": 1.2e+20, "valence_top_at": "Γ", "distance_to_the_next_valence_band_of_its_spin_eV": 0.0, "distance_to_the_valence_top_of_the_other_spin_eV": 0.27}, "structure": {"cell": {"a": 5.904, "c": 14.375}, "sites": [["Ni", "1a", 0, 0, 0], ["Ni", "2d", "1/3", "2/3", 0.3324], ["Ni", "3e", 0.5, 0, 0], ["Ni", "3f", 0.5, 0, 0.5], ["Ni", "6i", 0.1648, 0.8352, 0.1665], ["Ti", "2c", 0, 0, 0.3759], ["Ti", "2d", "1/3", "2/3", 0.7117], ["O", "2c", 0, 0, 0.2483], ["O", "2d", "1/3", "2/3", 0.0831], ["O", "2d", "1/3", "2/3", 0.5832], ["O", "6i", 0.1503, 0.8497, 0.9252], ["O", "6i", 0.1703, 0.8297, 0.4174], ["O", "6i", 0.4965, 0.5035, 0.247]], "relaxed_in": "r²SCAN+U (U = 2.4 eV on Ni and 1.4 eV on Ti)", "starting_structure": "a calculated one from the Materials Project"}, "ground_state": {"method": "r²SCAN+U", "program": "dft", "energy_above_hull_meV_per_atom": 0, "magnetic_order": "ferrimagnetic"}, "notes_on_the_results": {"notes": ["Electrons, whose edge lies at M: 2.72 mₑ in the ab plane and 720 along c, with a harmonic mean of 4.07. Their density-of-states mass, that of one band with both spins which would hold as many carriers as all their valleys do, is 6.15 mₑ. At the edge's own wavevector, the next band of its spin lies 0.29 eV higher. Among the states within 0.1 eV of the edge, that vertical distance falls to about 0.05 eV. The other spin's edge lies about 0.02 eV higher.", "HSE06 puts the conduction bottom at L, so the electrons' masses may differ from these."], "on_the_method": {"known_error": "We have no test on magnets or on bands as narrow as its electrons' and holes', whose masses depend strongly on the functional and the U, and whose real carriers often hop as small polarons."}}, "run_times": {"this_property": ["r²SCAN+U single point with band energies, 8 runs (43 atoms, 196 k-points, spin-polarised): from 50 s (bands at 19 k-points) to 2.9 min (bands at 160 k-points) on 16 vCPUs (AMD EPYC), summing to 17 min.", "BoltzTraP2, band interpolation and Boltzmann transport (43 atoms, 18 bands, 323 irreducible k-points): 5 s on 4 vCPUs (Intel Xeon).", "Together these used 4.5 vCPU-hours."]}}